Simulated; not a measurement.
{"formula": "Er3Pt2Ga9", "space_group": "Immm", "property": "electric field gradients and quadrupole couplings", "method": {"name": "r²SCAN", "program": "our DFT code", "known_error": "These runs use's own PAW data, which differ from the ground state's."}, "notes": ["The gradients are for atoms at rest. Vzz is the tensor's principal value of largest size. A coupling is the size of eQVzz/h, for the isotope's tabulated quadrupole moment Q (Stone, IAEA, INDC(NDS)-0833, 2021). A site's number counts its element's sites in the structure's order.", "Spin–orbit coupling is left out, which can move the gradients at and beside Pt. In our tests it moved some heavy elements' by next to nothing, and Bi's in Bi₂Se₃ by over half.", "We haven't compared a gradient at Pt with measurement, so the known error doesn't cover it.", "In our tests on five metals of lanthanides with 4f in the core, each relaxed in both codes, our DFT code's and VASP's gradients at atoms other than the lanthanide and Pt differed by up to a quarter, and small ones and their asymmetries by more.", "Any hyperfine field from the 4f moments of Er is left out.", "The remaining notes are on the crystal's structure and ground state.", "Er is calculated as trivalent, with its 4f electrons held in the core, so their moment and levels are left out. Its PAW file is pslibrary's, regenerated with an added f projector that was set by agreement with VASP.", "The ground state's values with spin–orbit coupling are our DFT code's without it, plus the changes that VASP finds in r²SCAN, since our DFT code can't add it with our PAW files that hold 4f electrons in the core."], "caution": "Some of these results are doubtful; see the notes after them.", "structure": {"cell": {"a": 4.155, "b": 9.935, "c": 12.164}, "sites": [["Er", "2a", 0, 0, 0], ["Er", "4i", 0, 0, 0.3233], ["Pt", "4h", 0, 0.226, 0.5], ["Ga", "2d", 0.5, 0, 0.5], ["Ga", "8l", 0, 0.2803, 0.1303], ["Ga", "8l", 0, 0.3757, 0.3318]], "relaxed_in": "r²SCAN", "starting_structure": "a calculated one from the Materials Project"}, "values": {"sites": {"Er1": {"Vzz_1e21_V_per_m2": null}, "Er2": {"Vzz_1e21_V_per_m2": null}, "Pt": {"Vzz_1e21_V_per_m2": -1.38, "asymmetry": 0.39, "Vzz_axis": "along c"}, "Ga1": {"Vzz_1e21_V_per_m2": -7.84, "asymmetry": 0.6, "isotope": "69Ga", "quadrupole_coupling_size_MHz": 32.4, "highest_NQR_line_MHz": 17.2}, "Ga2": {"Vzz_1e21_V_per_m2": 4.8, "asymmetry": 0.22, "isotope": "69Ga", "quadrupole_coupling_size_MHz": 19.8, "highest_NQR_line_MHz": 10.0}, "Ga3": {"Vzz_1e21_V_per_m2": -4.14, "asymmetry": 0.54, "isotope": "69Ga", "quadrupole_coupling_size_MHz": 17.1, "highest_NQR_line_MHz": 8.97}}}, "ground_state": {"method": "r²SCAN", "program": "our DFT code", "energy_above_hull_meV_per_atom": 21, "magnetic_order_without_4f_moments": "none"}, "notes_on_the_results": {"notes": ["In 10²¹ V/m², Vzz comes out as −2.52 (asymmetry 0.62) at Er1 and −8.34 (asymmetry 0.69) at Er2. That isn't given as a value, since the 4f electrons are frozen as a round shell, which leaves out their own gradient.", "By Löwdin's projections in our DFT code, Pt's d orbitals hold 8.97 electrons, and dxy + dx²−y² − (dxz + dyz)/2 − dz² is +0.08, with z along the axis of Vzz. These counts move charge from anions to cations, so they compare only between sites with like neighbours, and to about 0.03 electron. A positive imbalance makes Vzz more positive, but uneven p orbitals, which aren't counted, often outweigh it.", "The gradient at Pt is what is left of large parts that cancel.", "At Ga1, Ga2 and Ga3, a coarser mesh of k-points may change the gradient by up to a quarter, or by 0.04 × 10²¹ V/m² where it is small."]}, "run_times": {"this_property": ["Our DFT code, r²SCAN single point with electric field gradients (14 atoms, 768 k-points): 2.3 min on 4 vCPUs (Intel Xeon).", "Our DFT code, r²SCAN single point with electric field gradients on a coarser k-mesh as a check (14 atoms, 375 k-points): 58 s on 4 vCPUs (Intel Xeon).", "Our DFT code, r²SCAN single point (14 atoms, 375 k-points): 23 s on 16 vCPUs (AMD EPYC).", "Together these used 19 vCPU-minutes."]}}